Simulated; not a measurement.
{"step": "CHCHCCH* → CHCHCC* + H*", "face": "Ru(10-15)", "about": "Part of a network of reactions for the thermal atomic layer deposition of Ru on itself. The slab was cut from the crystal at rev-vdW-DF2's lattice (a = 2.711, c = 4.276 Å), and is 7.2 Å thick, with its lowest 50% of atoms held. It has narrow (0001) terraces, between steps of both close-packed sorts. In rev-vdW-DF2's tests of this slab with Cl, CO and an adatom, a finer k-mesh than the energies' moved an energy of adsorption by up to 0.01 eV (0.6%), a wider cell (where the site was the same) by 0.01 eV (0.6%), and more held layers by 0.13 eV (7.0%), where the percentages are of those energies' mean size.", "method": "Plane-wave PAW DFT in our DFT code. rev-vdW-DF2 made the structures and vibrations, from starts that learned potentials proposed, and r²SCAN+rVV10, optB88-vdW and RPBE are single points on those structures. optB88-vdW is close kin to rev-vdW-DF2, so their agreement shows little, and RPBE has no dispersion, so it binds large fragments too weakly. A star marks what is adsorbed. Each fragment is alone in its cell on a clean face, where a film that grows is crowded and rough. Energies are electronic, with no zero-point energy unless they say so. The slab is Ru80, with its lowest 40 atoms held, in a cell of 1.35 nm² by 22.5 Å, with a dipole correction. Its k-mesh is 2×2 shifted for structures and 3×3 for energies, which are extrapolated from a Gaussian smearing of 0.2 eV. Each energy had a search for lower electronic states. rev-vdW-DF2's also tested for a magnet, and the other methods have spin only where it found one. Wavenumbers are with the slab held still, so by the reduced mass the stretch of a bond to one of its atoms is too low, by up to about half where that atom is much the lighter. Reactants and products are each at their lowest found, and apart, from runs that aren't among those timed here. Atoms count as bonded within 1.22 times the sum of their covalent radii plus 0.1 Å, and hollows of different stacking aren't told apart.", "search": "The learned potential PET-MAD began 18 scans and 40 guesses with the bonds half made, and refined the lowest, which it also tried at 24 other places. Another learned potential climbed from 32 copies of the lowest tops. DFT tried 3 of the lowest paths, and a lower one may exist. Moves between sites and conformers are taken to be faster than the step. One calculator jumped between all these structures, which is the likely cause of any warning on its trajectory's energy.", "known_errors": ["Against 15 barriers of small molecules on Ru, Rh, Ir and NiAl, derived from measurements (three are those of functionals that match molecular beams, one of them RPBE), the mean absolute error was 0.41 eV (46% of the mean size) in rev-vdW-DF2, 0.50 (55%) in r²SCAN+rVV10, 0.35 (39%) in optB88-vdW and 0.16 (18%) in RPBE. On average rev-vdW-DF2 put the 7 from the gas 0.56 eV (77%) too low, the 5 splittings on the surface 0.29 eV (31%) too low and the 3 recombinations 0.28 eV (22%) too high. In rev-vdW-DF2, 29 differences between them of over 0.2 eV (0.87 on average) were 58% off, and 86% had the right sign. So rev-vdW-DF2 missed our pass mark (0.2 eV and 25%, with differences under 50% off and 85% right in sign). RPBE met it. Trends between faces are barely tested. No measured case had a halogen, a precursor or a large ligand, or was on Mo or a silicide.", "A random 162 steps were searched again on PET-MAD alone, about three times as hard and from another seed. In rev-vdW-DF2 its top was over 0.1 eV lower (about 14% of a typical barrier) in 24, and that much higher in 11. Only 10 of the lower ones were converged saddles that lead to the products, and those were at most 0.5 eV lower.", "As a test of the program alone, VASP made r²SCAN+rVV10 single points on the same structures for 1099 steps of smaller fragments without spin. Its barriers differed from our DFT code's by a mean 0.004 eV (0.6% of their mean size), and by at most 0.03."], "outcome": "The top is a saddle that was converged on DFT's forces, with a negative curvature along its mode. DFT relaxations from its two sides gave the structures before and after it. Those could stop at 0.05 eV/Å, so either may be a shelf and no true minimum.", "top_above_the_reactants_eV": {"rev-vdW-DF2": 0.51, "r²SCAN+rVV10": 0.49, "optB88-vdW": 0.53, "RPBE": 0.43, "range": "0.10 eV, 20% of their mean size (0.04 eV without RPBE)"}, "reaction_energy_eV": {"rev-vdW-DF2": -0.25, "r²SCAN+rVV10": -0.32, "optB88-vdW": -0.26, "RPBE": -0.35, "range": "0.10 eV, 34% of their mean size (0.07 eV without RPBE)", "signs": "agree"}, "rates": {"about": "By transition-state theory, at kT/h over the highest in free energy of the top and the two sides, with no tunnelling, diffusion or count of equivalent paths. Where two fragments meet, a constant is per site, and is to be multiplied by both coverages. The adsorbate's atoms vibrate harmonically on a rigid slab, with imaginary modes and those under 50 cm⁻¹ raised to that, which understates the entropy of what is loosely bound.", "°C": [200, 300, 400], "forward": {"rev-vdW-DF2_zero_point_change_to_the_top_eV": -0.1, "rev-vdW-DF2_prefactor_over_the_top_at_300_°C_per_s": "1.3e+13", "log10_rate_constant_per_s": {"rev-vdW-DF2": [8.7, 9.5, 10.1], "r²SCAN+rVV10": [8.9, 9.7, 10.3], "optB88-vdW": [8.5, 9.4, 10.0], "RPBE": [9.6, 10.3, 10.7], "range": [1.1, 0.9, 0.7], "range_without_RPBE": [0.4, 0.3, 0.3]}}, "backward": {"rev-vdW-DF2_zero_point_change_to_the_top_eV": -0.02, "rev-vdW-DF2_prefactor_over_the_top_at_300_°C_per_s": "8.0e+12", "log10_rate_constant_per_s": {"rev-vdW-DF2": [5.0, 6.4, 7.4], "r²SCAN+rVV10": [4.5, 6.0, 7.0], "optB88-vdW": [4.7, 6.1, 7.2], "RPBE": [4.8, 6.2, 7.2], "range": [0.5, 0.4, 0.4], "range_without_RPBE": [0.5, 0.4, 0.4]}}}, "in_rev-vdW-DF2": {"apart": {"CHCHCCH*": "C to 2 Ru (×2); C to 1 Ru; C to 3 Ru", "CHCHCC*": "C to 3 Ru; C to 2 Ru (×2); C to 1 Ru", "H*": "H to 2 Ru"}, "along_the_path": {"before": {"eV_against_the_top_on_the_structures_mesh": -0.19, "parting_C1–H2_Å": 1.15, "bonded": "C to 3 Ru; C to 2 Ru (×2); C to 1 Ru"}, "top": {"eV_against_the_top_on_the_structures_mesh": 0.0, "parting_C1–H2_Å": 1.54, "bonded": "C to 3 Ru; H to 1 Ru; C to 2 Ru (×2); C to 1 Ru"}, "after": {"eV_against_the_top_on_the_structures_mesh": -0.7, "parting_C1–H2_Å": 3.2, "bonded": "C to 3 Ru; H to 3 Ru; C to 2 Ru (×2); C to 1 Ru"}}, "at_the_top": {"bonds_to_the_slab_Å": {"C1–Ru(s)": [2.03, 2.06, 2.16], "H2–Ru(s)": [1.69], "C3–Ru(s)": [2.09, 2.12], "C4–Ru(s)": [2.29], "C6–Ru(s)": [2.04, 2.27]}, "own_bonds_Å": {"C1–C3": 1.39, "C3–C4": 1.42, "C4–H5": 1.1, "C4–C6": 1.42, "C6–H7": 1.1}, "bader_charge_e": -1.0, "bader_charges_e": {"C1": -0.39, "H2": -0.04, "C3": -0.31, "C4": -0.03, "H5": 0.06, "C6": -0.32, "H7": 0.04}, "work_function_eV": {"clean": 4.87, "with_it": 4.6}, "d_band_centre_of_the_bonded_atoms_when_clean_eV": -1.45, "largest_move_of_a_slab_atom_Å": 0.15, "wavenumbers_cm-1": "827i 170 238 277 341 415 424 443 481 541 684 741 879 904 1086 1204 1290 1464 1751 2952 2992", "structure_Å": "C1 0.00 0.00 0.07; H2 -1.28 -0.06 0.91; C3 0.93 -0.92 0.55; C4 1.51 -1.58 1.67; H5 1.41 -1.11 2.66; C6 2.40 -2.67 1.49; H7 2.92 -2.98 2.41; Ru(s) 0.26 1.38 -1.44; Ru(s) 0.55 -1.40 -1.48; Ru(s) -1.88 -0.25 -0.66; Ru(s) 2.93 -1.09 -0.06; Ru(s) 3.09 -3.74 -0.10"}}, "run_times": ["a search for a fragment's poses with the learned potential PET-MAD (87 atoms): 473 s on 16 vCPUs (AMD EPYC).", "a search for a step's saddles with the learned potential PET-MAD (87 atoms): 621 s on 16 vCPUs (Intel Xeon).", "rev-vdW-DF2 search for a saddle and its ends in our DFT code, with the learned potential PET-MAD choosing the steps (87 atoms): 1,990 s on 16 vCPUs (AMD EPYC).", "rev-vdW-DF2 relaxation of a slab in our DFT code (80 atoms): 45 s on 16 vCPUs (AMD EPYC).", "rev-vdW-DF2 single point on a slab in our DFT code, with a search for lower electronic states, 3 runs (80 to 87 atoms): 29 to 681 s each on 16 vCPUs (AMD EPYC, Intel Xeon).", "r²SCAN+rVV10 single point on a slab in our DFT code, with a search for lower electronic states, 2 runs (80 to 87 atoms): 156 to 302 s each on 16 vCPUs (AMD EPYC).", "optB88-vdW single point on a slab in our DFT code, with a search for lower electronic states, 2 runs (80 to 87 atoms): 54 to 112 s each on 16 vCPUs (AMD EPYC, Intel Xeon).", "RPBE single point on a slab in our DFT code, with a search for lower electronic states, 2 runs (80 to 87 atoms): 37 to 49 s each on 16 vCPUs (AMD EPYC).", "searches for saddles and their ends with a learned potential, and not DFT (87 atoms): 15 s on one shared H100.", "rev-vdW-DF2 force constants of an adsorbate by finite differences in our DFT code, 2 runs (87 atoms): 642 to 1,418 s each on 16 vCPUs (AMD EPYC, Intel Xeon)."]}